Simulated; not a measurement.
{"title": "Dissociative adsorption, on bare Co(0001): Ta(NMe₂)₅ dissociates at its bond to NMe₂", "sort": "dissociative adsorption", "process": "Steps of this sort occur in chemical vapour and atomic layer deposition. These molecules and this surface are one of many combinations that were calculated for comparison, and need not be a working process.", "equation": "Ta(NMe₂)₅ → Ta(NMe₂)₄* + NMe₂*", "notation": "A star marks what is bound to the surface. NMe₂ is dimethylamido.", "surface": "bare Co(0001)", "molecules": ["Ta(NMe₂)₅, pentakis(dimethylamido)tantalum (PDMAT)"], "series": [{"series": "on several surfaces: Ta(NMe₂)₅ dissociates at its bond to NMe₂", "what_changes": "the surface", "here": "bare Co(0001)"}, {"series": "on bare Co(0001): TaL₅ dissociates at its bond to L", "what_changes": "the ligand L", "here": "NMe₂"}], "method": {"slab": "The slab was cut from the bulk crystal, with 4 atomic layers. The lowest 2 are held at the bulk's places. The cell has r²SCAN+rVV10's own lattice constants. For this record DFT relaxed all but the 32 held atoms of the slab's 64 (Co₆₄), in a periodic cell of 9.85 by 9.85 Å at 120° (0.84 nm²) that is 27.5 Å high.", "dft": "Plane-wave PAW DFT in our DFT code, with a cutoff of 510 eV (around which the plane waves fade out), a 3×3 mesh of k-points shifted from Γ by 0.5 and 0.5 of a step, Gaussian smearing of 0.2 eV and a dipole correction. Each gas is one molecule in a box, at the same cutoff. Structures were converged on r²SCAN+rVV10's own forces, to 0.03 eV/Å unless a doubt says otherwise, by our optimiser, in which a learned potential only chooses the next point. Each energy is then a single point with a search for lower electronic states, magnetic ones included. That search keeps the metal's magnetic order.", "search": "Paths were searched with the potential PET-OMat (PET-OMat-S 1.0, learned from PBE with spin), with D3(BJ) added. From 6 choices of reacting atoms it relaxed 224 poses with the bonds half made, tried to climb from 32 of them to saddles, and drove the bonds from 20 other starts, and found 11 paths, repeats included. The choices were of these sorts: over one Co atom; with the molecule's Ta brought to a Co atom bonded to nine Co, and its N to a Co atom bonded to nine Co; with only the ligand brought to a Co atom bonded to nine Co. A second learned potential made 185 further searches for saddles and relaxed 200 poses of the adsorbed gas. 5 of the lowest paths were then tried in DFT. A path, or another reaction altogether, may exist.", "warnings": "The optimiser's points go through the program's interface for dynamics, which can warn of a trajectory's energy whenever the search jumps to an unrelated structure. A real change of electronic state at a given structure shows against its single point, and is then listed as a doubt."}, "known_errors": ["This sort of step missed our check against measurements. Against 10 barriers from the gas to the dissociation of H₂, CH₄ and NH₃ on elemental metals, derived from experiments, r²SCAN+rVV10 was off by 0.34 eV on average (55% of their mean size), and too low in 9. Of 24 differences over 0.3 eV between those cases, r²SCAN+rVV10 had the right sign in 24, and was off by 0.26 eV (35%) on average. Most of the references are for a rigid face, where ours relaxes. That of H₂ on Ru is on the way in from the gas, where ours is a later saddle. No precursor was checked.", "In 97 random steps of this kind, searched with one potential, a second search with twice the tries found a path more than 0.1 eV lower, or one with no barrier, in 16, where barriers averaged 0.9 eV. Three slower ones hadn't ended, and neither search can find a mechanism that wasn't among its routes.", "On our structures, mostly of non-metals, VASP's single points repeated 133 of r²SCAN+rVV10's barriers to 0.008 eV on average (1% of their mean size), and 159 reaction energies to 0.012 eV (1%). A finer k-mesh moved such values by under 0.01 eV on average (under 1%), and by 0.17 eV at most.", "Energies are electronic ones, extrapolated to no smearing, with no zero-point, thermal or entropy terms and no spin–orbit coupling. They hold for this slab and coverage, and the slab's size wasn't varied for this case."], "doubts": ["Some of these results are doubtful; see the notes after them."], "reacting_bonds": {"where_the_product's_search_began": "with only the ligand brought to a Co atom bonded to nine Co", "bonds_to_break": ["Ta65–N76"], "pairs_that_the_search_drew_together": ["N76–Co52"]}, "outcome": "No path for this step was found, so the barrier is unknown. One search ended thus: “The search hadn't ended after 340 DFT calculations.” The surface after the step is the product that the potential put first, relaxed by DFT. The lowest product found is another.", "values": [{"quantity": "barrier", "definition": "No path was found.", "eV": null}, {"quantity": "adsorption energy", "definition": "The energy of the adsorbed complex less that of the reactants apart. It's negative where the gas binds, before it reacts. Only places near the reacting sites were searched.", "eV": {"r²SCAN+rVV10": -1.41, "rev-vdW-DF2": -1.17, "RPBE": 0.8}}, {"quantity": "reaction energy", "definition": "The energy of the surface after the step less that of the reactants apart. It's negative where the step releases energy.", "eV": {"r²SCAN+rVV10": -1.38, "rev-vdW-DF2": -0.99, "RPBE": 1.77}}, {"quantity": "reaction energy to the lowest product found", "definition": "The same equation's energy, to the lowest product of a separate search over sites and conformers, which a learned potential proposed and DFT relaxed. No path to that product was calculated. This case's series take this value. Its route or site, before it relaxed: with only the ligand brought to a Co atom bonded to nine Co. In it Ta65 is bonded to N85, N94, N103, N76, Co62, Co57 and Co58; N67 is bonded to C68, C66, Co64 and Co52. It's the lower of the two in r²SCAN+rVV10, but in RPBE the product of the plain reaction energy lies lower.", "eV": {"r²SCAN+rVV10": -1.81, "rev-vdW-DF2": -1.19, "RPBE": 2.54}}], "states": {"about": "All of these are r²SCAN+rVV10's, unless a key names another method. An atom's number is its place in the cell, and a bonded neighbour is any atom within about 1.3 times the sum of the covalent radii, which at a saddle can be a mere contact. Energies count from the surface before the step, with any arriving gas far away. Atoms' moments are Hirshfeld's. Where a molecule has no bound empty level, its LUMO is a state of its box. A d band's centre is taken from 10 eV below the Fermi level to 5 eV above. The dipole is the whole cell's, and is positive where its positive end is on top.", "in_order": [{"state": "the surface before the step", "is": "a minimum", "bonded_neighbours_Å": {"Co52": "9 Co at 2.39 to 2.46"}, "bader_charges_e": {"Co52": -0.02}, "moments_muB": {"cell": 114.57, "Co52": 1.8}, "work_function_eV": 5.11, "d_band_centres_from_the_fermi_level_eV": {"Co52": -1.72}, "cell's_moment_by_method_muB": {"r²SCAN+rVV10": 114.6, "rev-vdW-DF2": 106.6, "RPBE": 107.5}, "dipole_e_Å": 0.02}, {"state": "the arriving gas", "is": "a molecule of TaC₁₀H₃₀N₅", "lengths_Å": {"Ta65–N76": 2.04}, "bonded_neighbours_Å": {"Ta65": "N94 1.98, N67 2.03, N103 2.03, N76 2.04, N85 2.04", "N76": "C77 1.45, C75 1.45, Ta65 2.04"}, "bader_charges_e": {"Ta65": 2.64, "N76": -1.21}, "homo_lumo_gap_eV": {"r²SCAN+rVV10": 3.62}}, {"state": "the adsorbed complex", "is": "a minimum off the path, the lowest that was found with the gas whole, which may lie at another site", "energy_eV": -1.41, "lengths_Å": {"Ta65–N76": 2.05, "H74–Co53": 2.12, "H108–Co62": 2.16}, "bonded_neighbours_Å": {"Co53": "9 Co at 2.41 to 2.47", "Co62": "9 Co at 2.41 to 2.47", "Ta65": "N94 1.97, N76 2.05, N85 2.05, N103 2.05, N67 2.06", "H74": "C68 1.12", "N76": "C77 1.44, C75 1.46, Ta65 2.05", "H108": "C104 1.12"}, "bader_charges_e": {"Co53": 0.0, "Co62": 0.0, "Ta65": 2.64, "H74": -0.05, "N76": -1.21, "H108": -0.05, "sum over the atoms from the gas": -0.02}, "moments_muB": {"cell": 114.51, "Co53": 1.77, "Co62": 1.78, "Ta65": -0.01, "H74": -0.01, "N76": 0.0, "H108": -0.01}, "work_function_eV": 3.59, "dipole_e_Å": 0.73}, {"state": "the surface after the step", "is": "a minimum", "energy_eV": -1.38, "lengths_Å": {"Ta65–N76": 5.23, "N76–Co52": 2.04}, "bonded_neighbours_Å": {"Co52": "N76 2.04, 9 Co at 2.46 to 2.52", "Ta65": "N103 1.94, N67 1.96, N94 1.97, N85 2.00", "N76": "C77 1.46, C75 1.46, Co64 2.00, Co52 2.04"}, "bader_charges_e": {"Co52": 0.17, "Ta65": 2.46, "N76": -1.12, "sum over the atoms from the gas": -0.05}, "moments_muB": {"cell": 114.7, "Co52": 1.78, "Ta65": -0.07, "N76": 0.07}, "work_function_eV": 2.42, "cell's_moment_by_method_muB": {"r²SCAN+rVV10": 114.7, "rev-vdW-DF2": 105.9, "RPBE": 106.9}, "dipole_e_Å": 1.28, "other_bonds_since_the_reactants": "Co64–N76 formed"}]}, "structures": {"about": "Positions in Å of the reacting groups and the atoms that hold them, with the vacuum along +z. The slab is periodic in its plane, so two bonded atoms may be printed a cell apart. The minima and saddles are r²SCAN+rVV10's.", "the surface before the step": "Co52 -2.47 7.11 11.99; Co64 -4.93 7.11 11.99", "the surface after the step": "Co52 -7.41 15.66 12.15; Co64 -9.86 15.61 12.14; Ta65 -4.11 13.96 15.59; C66 -2.94 16.74 15.20; N67 -4.11 15.91 15.38; C68 -5.30 16.69 15.60; H69 -2.66 17.24 16.14; H70 -2.09 16.16 14.82; H71 -3.14 17.52 14.44; H72 -6.13 16.05 15.92; H73 -5.60 17.18 14.66; H74 -5.14 17.46 16.37; C75 -8.40 14.62 14.65; N76 -8.68 15.74 13.75; C77 -8.80 16.93 14.58; H78 -8.57 13.65 14.16; H79 -9.04 14.68 15.54; H80 -7.36 14.63 14.98; H81 -9.03 17.82 13.98; H82 -7.89 17.13 15.15; H83 -9.63 16.82 15.30; C84 -3.41 13.06 18.36; N85 -3.67 14.22 17.53; C86 -3.71 15.41 18.34; H87 -3.45 12.14 17.78; H88 -4.14 12.99 19.17; H89 -2.41 13.13 18.82; H90 -4.54 15.37 19.07; H91 -3.83 16.30 17.73; H92 -2.78 15.52 18.92; C93 -6.18 11.80 15.32; N94 -5.78 13.01 16.02; C95 -6.62 13.26 17.17; H96 -5.54 11.61 14.46; H97 -7.20 11.89 14.92; H98 -6.14 10.93 16.00; H99 -6.53 12.45 17.91; H100 -6.36 14.20 17.66; H101 -7.68 13.32 16.88; C102 -1.28 13.23 15.32; N103 -2.63 12.73 15.35; C104 -2.68 11.29 15.35; H105 -1.27 14.32 15.28; H106 -0.72 12.90 16.20; H107 -0.76 12.87 14.41; H108 -2.28 10.88 14.41; H109 -2.08 10.89 16.18; H110 -3.70 10.93 15.46"}, "notes_on_the_results": {"doubts": ["In the adsorbed complex the molecule comes within 2.7 Å of its periodic image, so the values are those of a crowded layer."]}, "run_times": ["search for the step's paths with the learned potential PET-OMat and D3(BJ) (110 atoms): 4,039 s on 16 vCPUs (Intel Xeon).", "first guesses at the step's saddles with the learned potential PET-OMat and D3(BJ) (110 atoms): 339 s on 16 vCPUs (Intel Xeon).", "searches for saddles and their ends with a learned potential, and not DFT, 3 runs (110 atoms): 27 to 465 s each on one shared H100.", "turning groups about their bonds, with no energies: 4 s on 4 vCPUs (AMD EPYC).", "relaxations with a learned potential, and not DFT, 2 runs (110 atoms): 30 to 53 s each on one shared H100.", "checks of the proposed structures with the learned potential PET-OMat and D3(BJ), 2 runs (110 atoms): 17 to 155 s each on 8 vCPUs (Intel Xeon).", "r²SCAN+rVV10 relaxation in our DFT code, with the learned potential PET-OMat choosing the steps, 9 runs (64 to 110 atoms): 746 to 5,915 s each on 16 vCPUs (AMD EPYC, AMD EPYC 9755, Intel Xeon).", "r²SCAN+rVV10 single point in our DFT code, with a search for lower electronic states, 9 runs (64 to 110 atoms): 437 to 1,790 s each on 16 vCPUs (AMD EPYC, AMD EPYC 9755, Intel Xeon).", "r²SCAN+rVV10 relaxation of a molecule in our DFT code, with the learned potential PET-MAD choosing the steps (46 atoms): 51 s on 16 vCPUs (AMD EPYC).", "r²SCAN+rVV10 single point of a molecule in our DFT code, with a search for lower electronic states (46 atoms): 48 s on 16 vCPUs (AMD EPYC).", "r²SCAN+rVV10 search for saddles and their ends in our DFT code, with the learned potential PET-OMat choosing the steps (110 atoms): 54,062 s on 16 vCPUs (AMD EPYC).", "search for the lowest product with the learned potential PET-OMat and D3(BJ) (110 atoms): 428 s on 16 vCPUs (Intel Xeon).", "rev-vdW-DF2 single point in our DFT code, with a search for lower electronic states, 4 runs (64 to 110 atoms): 248 to 761 s each on 16 vCPUs (AMD EPYC, AMD EPYC 9755, Intel Xeon).", "RPBE single point in our DFT code, with a search for lower electronic states, 4 runs (64 to 110 atoms): 199 to 430 s each on 16 vCPUs (AMD EPYC, AMD EPYC 9755, Intel Xeon).", "rev-vdW-DF2 single point of a molecule in our DFT code, with a search for lower electronic states (46 atoms): 58 s on 16 vCPUs (Intel Xeon).", "RPBE single point of a molecule in our DFT code, with a search for lower electronic states (46 atoms): 44 s on 16 vCPUs (Intel Xeon).", "r²SCAN+rVV10 force constants by finite differences in our DFT code, 4 runs (46 to 110 atoms): 783 to 19,429 s each on 16 vCPUs (AMD EPYC, Intel Xeon)."]}